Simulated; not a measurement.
{"formula": "H4N2SO2", "space_group": "Fdd2", "property": "spin–orbit splittings at the band edges", "method": {"name": "r²SCAN with spin–orbit coupling", "program": "dft", "known_error": "In our tests on 11 semiconductors with no atom heavier than tellurium, r²SCAN's split-off energies were typically 5% under the measured ones (in Carrier and Wei, arXiv:cond-mat/0403409), while its gaps are usually too narrow, and its spin splittings have had only one test against measurement (Sakano et al., arXiv:1205.3005)."}, "notes": ["The bands, and so the gap, were made self-consistent with spin–orbit coupling, with no atom moved.", "Coordinates of k are in the reciprocal axes of the conventional cell.", "The remaining notes are on the crystal's structure and ground state.", "In a crystal of molecules, the gap in r²SCAN+rVV10 was typically 35 to 45% narrower than by G₀W₀ in our tests."], "structure": {"cell": {"a": 8.96, "b": 16.631, "c": 4.422}, "sites": [["O", "16b", 0.1238, 0.0335, 0], ["N", "16b", 0.0648, 0.4269, 0.8725], ["H", "16b", 0.0201, 0.1058, 0.4678], ["H", "16b", 0.1095, 0.1968, 0.778], ["S", "8a", 0, 0, 0.1648]], "relaxed_in": "r²SCAN+rVV10", "starting_structure": "a calculated one from the Materials Project"}, "values": {"r²SCAN_gap_without_the_coupling_eV": 6.13, "r²SCAN_gap_with_the_coupling_eV": 6.13, "valence_top_at": "near k = (0, 0, 0.17)", "conduction_bottom_at": "Γ", "valence_spin_splitting_meV": 0, "conduction_spin_splitting_meV": 0, "conduction_spin_splitting_coefficient_α_eV_Å": "under 0.05"}, "ground_state": {"method": "r²SCAN+rVV10", "program": "dft", "energy_above_hull_meV_per_atom": 144, "magnetic_order": "none"}, "notes_on_the_results": {"notes": ["Without the coupling, neither edge is a threefold level that lies clear of the other bands, so no split-off energy is given.", "Spins at the valence edge: the band's two branches lie within 1 meV of each other. The edge is a valley away from the k-points at which time reversal makes them meet, so it has no linear coefficient.", "Spins at the conduction edge: the band's two branches lie within 1 meV of each other. Near Γ they have no splitting that is linear in k, or one with a coefficient under 0.05 eV Å."]}, "run_times": {"this_property": ["r²SCAN single point, 2 runs (18 atoms): 12 s (75 k-points) and 28 s (320 k-points) on 4 vCPUs (Intel Xeon).", "r²SCAN single point with band energies (18 atoms, 75 k-points, bands at 97 k-points): 12 s on 16 vCPUs (Intel Xeon).", "r²SCAN single point with band energies (18 atoms, 75 k-points, bands at 12 k-points): 12 s on 4 vCPUs (Intel Xeon).", "r²SCAN+SOC single point with band energies (18 atoms, 75 k-points, with a search for the band edges over many further k-points): 24 s on 16 vCPUs (Intel Xeon).", "Together these used 13 vCPU-minutes."]}}